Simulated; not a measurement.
{"formula": "KMgF3", "space_group": "Pm-3m", "property": "the elastic constants, and the bulk, shear and Young's moduli, in a hybrid", "method": {"name": "small strains in a hybrid, starting from the crystal as relaxed in HSEsol", "program": "dft", "run_in": "HSEsol", "as_run": ["The DFT code strained the relaxed crystal in HSEsol. Its stresses are corrected for a coarse k-mesh by runs of r²SCAN."], "in_general": "The crystal is strained slightly along each independent direction, in the hybrid that relaxed it and its own magnetic order. Each cell's atoms are relaxed on a coarse k-mesh, and r²SCAN's change of stress on a fine one corrects for that, except in a magnetic or correlated insulator, or where a strain nearly closes r²SCAN's gap. The moduli are Hill's means at 0 K. The DFT code relaxes the crystal and each strained cell's atoms, and gives the stresses. Our own scripts combine them and fit the constants."}, "notes": ["The DFT code strained the relaxed crystal in HSEsol. Its stresses are corrected for a coarse k-mesh by runs of r²SCAN."], "structure": {"cell": {"a": 3.958}, "sites": [["K", "1a", 0, 0, 0], ["Mg", "1b", 0.5, 0.5, 0.5], ["F", "3c", 0, 0.5, 0.5]], "relaxed_in": "HSEsol", "starting_structure": "a measured one from the Crystallography Open Database"}, "values": {"bulk_modulus_in_GPa": 78, "shear_modulus_in_GPa": 51, "Young's_modulus_in_GPa": 126}, "notes_on_the_results": {"notes": ["Elastic constants in GPa (atoms relaxed under strains of about 1%): C₁₁ = 149, C₁₂ = 42.5, C₄₄ = 49.3.", "A polycrystal, by Hill's mean: bulk modulus 78.2 GPa, shear modulus 51.0 GPa, Young's modulus 126 GPa, Poisson's ratio 0.23.", "Held at the hybrid's lattice and not its own, and with its atoms relaxed, r²SCAN gives a bulk modulus of 84.4 GPa and a shear modulus of 54.1 GPa."]}, "run_times": {"this_calculation": ["r²SCAN relaxation in a fixed cell for the elastic constants, 3 runs (5 atoms, 500 k-points, 1 step): 3 to 6 s each on 4 vCPUs (AMD EPYC), summing to 14 s.", "HSEsol relaxation in a fixed cell for the elastic constants, 2 runs (5 atoms, 54 k-points, 1 step): 3 to 13 s each on 16 vCPUs (AMD EPYC).", "r²SCAN single point for the elastic constants, 4 runs (5 atoms): from 1 s (54 k-points) to 3 s (500 k-points) on 4 vCPUs (AMD EPYC), summing to 8 s.", "Together these used 5.7 vCPU-minutes."]}}